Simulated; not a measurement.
{"material": "TiAl₃ on c-BN(110)", "family": "contacts to nitride semiconductors", "design": {"semiconductor": "c-BN", "face": "(110)", "contact": "TiAl3"}, "name": "TiAl₃ on c-BN(110)", "semiconductor": "c-BN", "semiconductor_face": "(110)", "contact": "TiAl3", "contact_structure": "D0₂₂", "contact_space_group": "I4/mmm", "spin": "none, so any magnetic order is left out", "terminating_element": null, "segregated_element": null, "method": "Periodic cells of alternating semiconductor and contact, each with two interfaces and its own orientation of the contact, which takes the strain. The learned potential PET-MAD chose each cell's endings and arrangement. Our DFT code then relaxed all but the semiconductor's middle in r²SCAN (PAW, 480 eV). A barrier joins r²SCAN's Fermi level to the bulk's HSE06 band edges through the electrostatic potential in that middle, with spin–orbit coupling in the valence edge. It and the interface energy are means of the cell's two interfaces. The interface energy is against the bulk semiconductor and the strained contact, whose strain energy is the learned potential's, at the chemical potentials given, which are in the middle of any range that is left free, and against the pure element for any added atoms. That with no reservoir has each cell at the potentials that favour it least, of those that the two crystals allow. A relaxation has settled once its forces are under 0.12 eV/Å and the next step promises under 0.03 eV, or once they are under 0.35 eV/Å and two steps have gained under 0.03 eV.", "check_against_measurements": {"summary": "This method failed its comparison with measurements on such contacts. Against published electron barriers of 13 contacts on GaN and AlN, it was 1.16 eV off (root mean square), though studies of n-type and p-type layers differ by more than that among themselves. Within one study, the difference between two contacts was 1.00 eV off, which is worse than the 0.42 eV of predicting none. AlGaN₂, BN, most compounds and interface energies are unchecked. That comparison came before the search was made to favour stoichiometric faces, and a rerun of most of its cases was still worse than predicting none. The calculated gaps of GaN and AlN are 3.15 and 5.61 eV, against a measured 3.43 (Liu et al., MRS Proceedings) and 6.02 (Physical Review B 82, 075208, 2010). So these values are this method's, and aren't known to be a real contact's.", "properties": {}}, "notes": ["every interface is clean and at 0 K; the search lets the outer 3 to 4 Å of each crystal mix, which for a reactive metal can take up most or all of the contact, as that may be only 11 Å thick", "the search is short and can miss the lowest arrangement, and the barriers have no image lowering or band bending", "the k-mesh is shifted to leave out the zone's centre, so states at a band's very edge aren't sampled; a negative barrier means that the Fermi level lies in the band, and its size is rough", "VASP supplied the band edges' small steps from the k-mesh to the true extrema, and the spin–orbit shift", "in choosing the cells, any more or less N than a stoichiometric face has was priced at whichever end of the semiconductor's range of chemical potentials favours it least"], "electron_barrier_eV": 2.79, "hole_barrier_eV": 2.99, "hse06_band_gap_eV": 5.78, "interface_energy_J_per_m2": 3.23, "interface_energy_with_no_reservoir_J_per_m2": 3.29, "values_are": "means over the cells", "cells_without_a_result": 0, "barrier_standard_error_eV": 0.19, "barrier_standard_error_is": "from the 0.27 eV by which such a contact's cells usually scatter", "chemical_potentials_against_the_elements_eV": {"B": -1.32, "N": -1.32, "Ti": -0.87, "Al": -0.29}, "cells": [{"contact_face": "(112)", "contact_strains_percent": [0.9, 0.2], "area_angstrom2": 55.4, "formula": "Al36B96N96Ti12", "electron_barrier_eV": 2.74, "hole_barrier_eV": 3.04, "interface_energy_J_per_m2": 3.15, "k_mesh": [6, 4, 1], "largest_force_eV_per_angstrom": 0.11, "relaxation_settled": true, "thickest_mixed_layer_angstrom": 0.0, "contact_atoms": 48, "contact_atoms_over_3.6_angstrom_from_the_semiconductors": 32, "structure_from_the_learned_potential": {"lattice_angstrom": [[5.11, 0.0, 0.0], [0.0, 10.84, 0.0], [0.976, -2.681, 34.269]], "species": ["Al", "Al", "Al", "Al", "Al", "Al", "Ti", "Ti", "Al", "Al", "Ti", "Al", "Al", "Al", "Ti", "Al", "N", "N", "N", "N", "B", "N", "B", "B", "B", "N", "B", "B", "N", "N", "B", "B", "N", "N", "N", "N", "B", "B", "B", "B", "N", "N", "B", "B", "N", "N", "B", "B", "N", "N", "B", "B", "B", "B", "N", "N", "B", "N", "B", "B", "N", "N", "B", "N", "N", "B", "B", "B", "N", "N", "N", "B", "B", "B", "N", "N", "N", "N", "N", "N", "N", "N", "B", "B", "B", "B", "B", "B", "N", "N", "N", "N", "N", "N", "B", "B", "B", "B", "B", "B", "N", "N", "N", "N", "N", "N", "B", "B", "B", "B", "B", "B", "N", "N", "N", "N", "N", "N", "B", "B", "B", "B", "B", "B", "N", "N", "N", "N", "N", "N", "B", "B", "B", "B", "B", "B", "N", "N", "N", "N", "N", "N", "B", "B", "B", "B", "B", "B", "B", "N", "B", "N", "N", "B", "N", "N", "B", "B", "B", "N", "N", "N", "B", "B", "N", "B", "B", "N", "N", "B", "N", "B", "B", "B", "N", "N", "N", "N", "B", "B", "B", "B", "N", "N", "N", "B", "B", "N", "B", "B", "N", "N", "N", "B", "B", "N", "B", "B", "N", "B", "B", "B", "B", "N", "N", "N", "N", "N", "Al", "Al", "Ti", "Al", "Al", "Ti", "Al", "Al", "Ti", "Ti", "Al", "Al", "Al", "Al", "Al", "Al", "Al", "Al", "Al", "Al", "Al", "Al", "Ti", "Ti", "Al", "Al", "Al", "Al", "Al", "Al", "Ti", "Ti"], "cartesian_positions_angstrom": [[3.607, 4.835, -13.793], [1.014, 6.178, -13.805], [3.613, 7.52, -13.776], [1.115, 0.751, -13.762], [3.633, 2.134, -13.719], [3.645, 10.259, -13.714], [1.091, 3.451, -13.646], [1.084, 8.888, -13.582], [0.048, 4.853, -11.585], [2.755, 8.95, -11.537], [2.443, 6.156, -11.554], [0.035, 2.105, -11.466], [0.036, 10.362, -11.422], [4.995, 7.494, -11.425], [2.533, 0.867, -11.431], [2.624, 3.578, -11.414], [2.558, 2.615, -9.626], [2.555, 9.878, -9.582], [5.113, 2.63, -9.55], [5.102, 6.38, -9.536], [1.27, 5.504, -9.541], [0.022, 9.855, -9.518], [3.819, 5.528, -9.529], [1.277, 1.797, -9.518], [3.841, 1.797, -9.528], [2.545, 6.31, -9.505], [3.847, 9.044, -9.475], [1.296, 9.16, -9.309], [3.834, 4.488, -8.361], [1.279, 4.48, -8.355], [5.114, 3.595, -8.345], [2.558, 3.597, -8.334], [3.836, 0.85, -8.308], [1.287, 0.852, -8.293], [1.293, 8.106, -8.274], [3.834, 8.101, -8.278], [2.565, -0.012, -8.273], [5.116, -0.008, -8.263], [2.566, 7.209, -8.274], [0.001, 7.225, -8.267], [2.555, 2.697, -7.052], [5.104, 2.7, -7.042], [3.838, 5.401, -7.023], [1.282, 5.397, -7.027], [5.116, 6.308, -7.021], [2.558, 6.302, -7.015], [3.835, 1.801, -7.018], [1.274, 1.804, -7.014], [2.558, 9.932, -7.006], [5.113, 9.928, -7.0], [3.834, 9.024, -6.986], [1.284, 9.038, -6.963], [2.553, 3.604, -5.759], [5.105, 3.595, -5.752], [3.831, 4.501, -5.758], [1.27, 4.496, -5.761], [2.556, 7.206, -5.736], [3.83, 0.906, -5.744], [5.112, 7.211, -5.731], [5.107, 0.006, -5.73], [1.271, 0.904, -5.743], [3.831, 8.11, -5.734], [2.551, 0.01, -5.731], [1.28, 8.117, -5.731], [2.551, 2.706, -4.479], [1.281, 5.405, -4.475], [3.835, 5.41, -4.473], [3.827, 1.808, -4.466], [5.104, 2.701, -4.471], [2.555, 6.31, -4.469], [5.114, 6.306, -4.471], [1.275, 1.809, -4.47], [3.828, 9.03, -4.464], [1.275, 9.032, -4.457], [2.55, 9.932, -4.47], [-0.004, 9.931, -4.469], [3.832, 4.517, -3.194], [3.832, 8.13, -3.194], [3.832, 0.903, -3.194], [1.278, 4.517, -3.194], [1.278, 8.13, -3.194], [1.278, 0.903, -3.194], [0.0, 7.227, -3.194], [0.0, 0.0, -3.194], [0.0, 3.613, -3.194], [2.555, 7.227, -3.194], [2.555, 0.0, -3.194], [2.555, 3.613, -3.194], [0.0, 6.323, -1.916], [0.0, 9.936, -1.916], [0.0, 2.71, -1.916], [2.555, 6.323, -1.916], [2.555, 9.936, -1.916], [2.555, 2.71, -1.916], [1.278, 9.033, -1.916], [1.278, 1.807, -1.916], [1.278, 5.42, -1.916], [3.832, 9.033, -1.916], [3.832, 1.807, -1.916], [3.832, 5.42, -1.916], [1.278, 8.13, -0.639], [1.278, 0.903, -0.639], [1.278, 4.517, -0.639], [3.832, 8.13, -0.639], [3.832, 0.903, -0.639], [3.832, 4.517, -0.639], [2.555, 0.0, -0.639], [2.555, 3.613, -0.639], [2.555, 7.227, -0.639], [5.11, 0.0, -0.639], [5.11, 3.613, -0.639], [5.11, 7.227, -0.639], [2.555, 9.936, 0.639], [2.555, 2.71, 0.639], [2.555, 6.323, 0.639], [0.0, 9.936, 0.639], [0.0, 2.71, 0.639], [0.0, 6.323, 0.639], [3.832, 1.807, 0.639], [3.832, 5.42, 0.639], [3.832, 9.033, 0.639], [1.278, 1.807, 0.639], [1.278, 5.42, 0.639], [1.278, 9.033, 0.639], [3.832, 0.903, 1.916], [3.832, 4.517, 1.916], [3.832, 8.13, 1.916], [1.278, 0.903, 1.916], [1.278, 4.517, 1.916], [1.278, 8.13, 1.916], [0.0, 3.613, 1.916], [0.0, 7.227, 1.916], [0.0, 0.0, 1.916], [2.555, 3.613, 1.916], [2.555, 7.227, 1.916], [2.555, 0.0, 1.916], [0.0, 2.71, 3.194], [0.0, 6.323, 3.194], [0.0, 9.936, 3.194], [2.555, 2.71, 3.194], [2.555, 6.323, 3.194], [2.555, 9.936, 3.194], [1.278, 5.42, 3.194], [1.278, 9.033, 3.194], [1.278, 1.807, 3.194], [3.832, 5.42, 3.194], [3.832, 9.033, 3.194], [3.832, 1.807, 3.194], [2.55, 3.612, 4.457], [1.275, 4.515, 4.47], [0.003, 3.609, 4.465], [3.831, 4.506, 4.468], [1.271, 8.128, 4.48], [5.107, 7.233, 4.461], [3.829, 0.892, 4.477], [1.277, 0.894, 4.472], [5.111, -0.005, 4.469], [2.552, 7.237, 4.467], [2.553, -0.009, 4.471], [3.831, 8.13, 4.479], [2.553, 2.7, 5.727], [5.115, 2.699, 5.737], [3.836, 1.801, 5.735], [1.274, 5.429, 5.728], [-0.002, 6.328, 5.737], [3.828, 5.431, 5.725], [1.279, 1.795, 5.733], [2.547, 6.329, 5.74], [2.553, 9.925, 5.758], [1.275, 9.034, 5.749], [5.108, 9.928, 5.756], [3.832, 9.03, 5.756], [2.546, 3.622, 6.957], [-0.001, 3.616, 6.982], [3.824, 4.515, 6.996], [1.272, 4.522, 7.006], [1.278, 0.898, 7.011], [3.833, 0.896, 7.021], [2.554, -0.004, 7.018], [-0.003, 7.238, 7.006], [2.555, 7.237, 7.014], [0.006, -0.004, 7.018], [3.833, 8.127, 7.036], [1.274, 8.139, 7.048], [2.543, 2.7, 8.27], [3.834, 1.82, 8.258], [1.27, 1.806, 8.266], [-0.002, 2.698, 8.271], [3.834, 5.427, 8.256], [1.274, 5.426, 8.269], [2.552, 6.285, 8.294], [0.002, 6.288, 8.298], [2.553, 9.917, 8.345], [3.831, 9.027, 8.341], [1.279, 9.037, 8.331], [0.004, 9.921, 8.353], [2.544, 3.751, 9.311], [5.1, 3.649, 9.465], [1.286, 0.908, 9.496], [0.011, 0.128, 9.52], [5.11, 7.239, 9.519], [2.563, 7.232, 9.518], [2.564, 0.104, 9.53], [3.814, 4.466, 9.518], [3.836, 0.984, 9.531], [3.835, 8.065, 9.552], [1.285, 4.48, 9.573], [1.282, 8.055, 9.616], [3.968, 2.111, 11.395], [1.223, 9.026, 11.408], [1.312, 6.322, 11.427], [3.806, 4.984, 11.412], [3.806, 7.559, 11.469], [1.41, 0.768, 11.54], [1.093, 3.566, 11.517], [3.801, 10.301, 11.588], [2.762, 3.497, 13.56], [2.761, 8.902, 13.653], [0.194, 4.871, 13.691], [0.216, 7.586, 13.719], [2.74, 6.202, 13.755], [0.226, 2.129, 13.746], [2.837, 0.787, 13.79], [0.242, 10.285, 13.792], [4.191, 3.504, 15.945], [4.218, 8.917, 15.994], [1.668, 4.853, 15.959], [1.7, 10.272, 16.014], [1.681, 2.15, 15.981], [1.681, 7.567, 15.994], [4.269, 0.796, 16.031], [4.247, 6.209, 15.999], [0.629, 0.79, 18.287], [0.626, 6.212, 18.284], [3.13, 2.147, 18.252], [3.146, 7.557, 18.289], [3.152, 10.274, 18.29], [3.125, 4.86, 18.25], [0.582, 8.919, 18.273], [0.549, 3.506, 18.217]]}, "structure_relaxed_in_r2scan": {"lattice_angstrom": [[5.11, 0.0, 0.0], [0.0, 10.84, 0.0], [0.943, -2.702, 34.224]], "species": ["Al", "Al", "Al", "Al", "Al", "Al", "Ti", "Ti", "Al", "Al", "Ti", "Al", "Al", "Al", "Ti", "Al", "N", "N", "N", "N", "B", "N", "B", "B", "B", "N", "B", "B", "N", "N", "B", "B", "N", "N", "N", "N", "B", "B", "B", "B", "N", "N", "B", "B", "N", "N", "B", "B", "N", "N", "B", "B", "B", "B", "N", "N", "B", "N", "B", "B", "N", "N", "B", "N", "N", "B", "B", "B", "N", "N", "N", "B", "B", "B", "N", "N", "N", "N", "N", "N", "N", "N", "B", "B", "B", "B", "B", "B", "N", "N", "N", "N", "N", "N", "B", "B", "B", "B", "B", "B", "N", "N", "N", "N", "N", "N", "B", "B", "B", "B", "B", "B", "N", "N", "N", "N", "N", "N", "B", "B", "B", "B", "B", "B", "N", "N", "N", "N", "N", "N", "B", "B", "B", "B", "B", "B", "N", "N", "N", "N", "N", "N", "B", "B", "B", "B", "B", "B", "B", "N", "B", "N", "N", "B", "N", "N", "B", "B", "B", "N", "N", "N", "B", "B", "N", "B", "B", "N", "N", "B", "N", "B", "B", "B", "N", "N", "N", "N", "B", "B", "B", "B", "N", "N", "N", "B", "B", "N", "B", "B", "N", "N", "N", "B", "B", "N", "B", "B", "N", "B", "B", "B", "B", "N", "N", "N", "N", "N", "Al", "Al", "Ti", "Al", "Al", "Ti", "Al", "Al", "Ti", "Ti", "Al", "Al", "Al", "Al", "Al", "Al", "Al", "Al", "Al", "Al", "Al", "Al", "Ti", "Ti", "Al", "Al", "Al", "Al", "Al", "Al", "Ti", "Ti"], "cartesian_positions_angstrom": [[3.616, 4.99, -13.79], [1.054, 6.362, -13.761], [3.659, 7.706, -13.719], [1.18, 0.937, -13.726], [3.632, 2.308, -13.667], [3.655, 10.427, -13.663], [1.092, 3.635, -13.665], [1.087, 9.07, -13.609], [0.035, 5.007, -11.605], [2.714, 9.094, -11.486], [2.497, 6.317, -11.504], [0.036, 2.286, -11.485], [0.026, 10.547, -11.366], [5.081, 7.62, -11.289], [2.539, 1.0, -11.39], [2.572, 3.714, -11.327], [2.553, 2.623, -9.636], [2.545, 9.917, -9.582], [5.108, 2.657, -9.552], [5.102, 6.386, -9.524], [1.285, 5.531, -9.557], [0.012, 9.911, -9.526], [3.818, 5.536, -9.535], [1.254, 1.825, -9.521], [3.852, 1.824, -9.525], [2.552, 6.343, -9.484], [3.85, 9.084, -9.497], [1.277, 9.118, -9.422], [3.83, 4.503, -8.349], [1.278, 4.503, -8.349], [5.111, 3.62, -8.35], [2.552, 3.617, -8.338], [3.831, 0.879, -8.301], [1.278, 0.884, -8.298], [1.28, 8.137, -8.278], [3.83, 8.142, -8.285], [2.553, 0.006, -8.302], [5.112, 0.002, -8.285], [2.558, 7.253, -8.287], [-0.006, 7.244, -8.28], [2.553, 2.71, -7.046], [5.107, 2.712, -7.035], [3.83, 5.419, -7.031], [1.279, 5.418, -7.036], [5.11, 6.32, -7.017], [2.555, 6.322, -7.014], [3.832, 1.81, -7.027], [1.273, 1.81, -7.025], [2.554, 9.94, -7.012], [5.108, 9.939, -7.0], [3.83, 9.041, -7.004], [1.278, 9.044, -6.992], [2.553, 3.614, -5.759], [5.108, 3.608, -5.756], [3.832, 4.511, -5.757], [1.275, 4.511, -5.758], [2.556, 7.22, -5.739], [3.831, 0.911, -5.744], [5.11, 7.22, -5.74], [5.107, 0.005, -5.736], [1.275, 0.908, -5.744], [3.833, 8.127, -5.739], [2.554, 0.008, -5.742], [1.278, 8.126, -5.737], [2.554, 2.714, -4.475], [1.277, 5.416, -4.473], [3.833, 5.416, -4.472], [3.83, 1.811, -4.469], [5.11, 2.71, -4.47], [2.555, 6.318, -4.466], [5.11, 6.319, -4.468], [1.278, 1.809, -4.47], [3.832, 9.033, -4.466], [1.279, 9.034, -4.465], [2.556, 9.938, -4.468], [-0.0, 9.936, -4.465], [3.832, 4.517, -3.194], [3.832, 8.13, -3.194], [3.832, 0.903, -3.194], [1.278, 4.517, -3.194], [1.278, 8.13, -3.194], [1.278, 0.903, -3.194], [0.0, 7.227, -3.194], [0.0, 0.0, -3.194], [0.0, 3.613, -3.194], [2.555, 7.227, -3.194], [2.555, 0.0, -3.194], [2.555, 3.613, -3.194], [0.0, 6.323, -1.916], [0.0, 9.936, -1.916], [0.0, 2.71, -1.916], [2.555, 6.323, -1.916], [2.555, 9.936, -1.916], [2.555, 2.71, -1.916], [1.278, 9.033, -1.916], [1.278, 1.807, -1.916], [1.278, 5.42, -1.916], [3.832, 9.033, -1.916], [3.832, 1.807, -1.916], [3.832, 5.42, -1.916], [1.278, 8.13, -0.639], [1.278, 0.903, -0.639], [1.278, 4.517, -0.639], [3.832, 8.13, -0.639], [3.832, 0.903, -0.639], [3.832, 4.517, -0.639], [2.555, 0.0, -0.639], [2.555, 3.613, -0.639], [2.555, 7.227, -0.639], [5.11, 0.0, -0.639], [5.11, 3.613, -0.639], [5.11, 7.227, -0.639], [2.555, 9.936, 0.639], [2.555, 2.71, 0.639], [2.555, 6.323, 0.639], [0.0, 9.936, 0.639], [0.0, 2.71, 0.639], [0.0, 6.323, 0.639], [3.832, 1.807, 0.639], [3.832, 5.42, 0.639], [3.832, 9.033, 0.639], [1.278, 1.807, 0.639], [1.278, 5.42, 0.639], [1.278, 9.033, 0.639], [3.832, 0.903, 1.916], [3.832, 4.517, 1.916], [3.832, 8.13, 1.916], [1.278, 0.903, 1.916], [1.278, 4.517, 1.916], [1.278, 8.13, 1.916], [0.0, 3.613, 1.916], [0.0, 7.227, 1.916], [0.0, 0.0, 1.916], [2.555, 3.613, 1.916], [2.555, 7.227, 1.916], [2.555, 0.0, 1.916], [0.0, 2.71, 3.194], [0.0, 6.323, 3.194], [0.0, 9.936, 3.194], [2.555, 2.71, 3.194], [2.555, 6.323, 3.194], [2.555, 9.936, 3.194], [1.278, 5.42, 3.194], [1.278, 9.033, 3.194], [1.278, 1.807, 3.194], [3.832, 5.42, 3.194], [3.832, 9.033, 3.194], [3.832, 1.807, 3.194], [2.555, 3.615, 4.464], [1.277, 4.518, 4.468], [-0.0, 3.614, 4.465], [3.833, 4.519, 4.466], [1.278, 8.131, 4.473], [5.11, 7.23, 4.47], [3.834, 0.9, 4.468], [1.278, 0.896, 4.465], [5.11, -0.004, 4.472], [2.555, 7.23, 4.469], [2.557, -0.004, 4.473], [3.832, 8.131, 4.471], [2.555, 2.708, 5.736], [5.111, 2.708, 5.738], [3.833, 1.801, 5.74], [1.278, 5.428, 5.742], [0.001, 6.329, 5.745], [3.832, 5.427, 5.738], [1.278, 1.8, 5.737], [2.555, 6.331, 5.744], [2.556, 9.93, 5.757], [1.278, 9.032, 5.757], [5.11, 9.931, 5.756], [3.833, 9.028, 5.757], [2.555, 3.624, 6.992], [0.002, 3.621, 7.004], [3.834, 4.519, 6.999], [1.279, 4.52, 7.012], [1.279, 0.903, 7.013], [3.834, 0.898, 7.015], [2.554, -0.003, 7.035], [-0.003, 7.23, 7.028], [2.557, 7.23, 7.027], [0.004, -0.001, 7.03], [3.832, 8.131, 7.034], [1.277, 8.128, 7.046], [2.555, 2.713, 8.276], [3.84, 1.82, 8.279], [1.277, 1.831, 8.288], [0.004, 2.718, 8.282], [3.832, 5.419, 8.286], [1.279, 5.425, 8.304], [2.555, 6.301, 8.298], [0.001, 6.299, 8.302], [2.554, 9.923, 8.35], [3.831, 9.039, 8.349], [1.281, 9.036, 8.337], [0.003, 9.921, 8.348], [2.555, 3.692, 9.424], [5.093, 3.66, 9.495], [1.279, 0.92, 9.484], [0.013, 0.114, 9.533], [5.091, 7.244, 9.526], [2.579, 7.244, 9.52], [2.547, 0.11, 9.558], [3.82, 4.486, 9.524], [3.842, 0.963, 9.524], [3.835, 8.076, 9.552], [1.287, 4.494, 9.582], [1.281, 8.043, 9.636], [3.849, 2.204, 11.283], [1.257, 9.132, 11.331], [1.294, 6.42, 11.392], [3.802, 5.128, 11.363], [3.8, 7.706, 11.488], [1.328, 0.896, 11.5], [1.12, 3.674, 11.48], [3.791, 10.429, 11.604], [2.736, 3.656, 13.6], [2.741, 9.06, 13.674], [0.175, 5.013, 13.658], [0.207, 7.728, 13.678], [2.658, 6.361, 13.734], [0.157, 2.291, 13.704], [2.767, 0.947, 13.752], [0.209, 10.41, 13.792], [4.179, 3.649, 15.944], [4.205, 9.065, 15.989], [1.635, 5.002, 15.954], [1.674, 10.431, 16.01], [1.641, 2.298, 15.955], [1.652, 7.713, 15.984], [4.219, 0.94, 15.997], [4.2, 6.353, 15.967], [0.579, 0.94, 18.253], [0.575, 6.357, 18.261], [3.099, 2.307, 18.216], [3.133, 7.709, 18.268], [3.138, 10.422, 18.267], [3.107, 5.011, 18.241], [0.58, 9.054, 18.272], [0.54, 3.66, 18.211]]}}, {"contact_face": "(101)", "contact_strains_percent": [4.1, -1.1], "area_angstrom2": 36.9, "formula": "Al22B60N60Ti8", "electron_barrier_eV": 2.83, "hole_barrier_eV": 2.95, "interface_energy_J_per_m2": 3.31, "rough_electron_barriers_at_the_semiconductors_upper_and_lower_faces_from_the_field_in_its_middle_eV": [2.54, 3.12], "k_mesh": [6, 4, 1], "largest_force_eV_per_angstrom": 0.306, "relaxation_settled": true, "thickest_mixed_layer_angstrom": 0.0, "contact_atoms": 30, "contact_atoms_over_3.6_angstrom_from_the_semiconductors": 18, "structure_from_the_learned_potential": {"lattice_angstrom": [[-5.11, 0.0, 0.0], [-2.555, -7.227, 0.0], [1.269, -0.609, 32.623]], "species": ["Al", "Al", "Al", "Al", "Ti", "Ti", "Al", "Al", "N", "N", "N", "B", "B", "B", "B", "N", "B", "B", "N", "N", "N", "B", "N", "B", "N", "B", "N", "B", "B", "B", "N", "N", "B", "B", "N", "B", "N", "N", "N", "B", "N", "N", "N", "N", "B", "B", "B", "B", "N", "N", "N", "N", "B", "B", "B", "B", "N", "N", "N", "N", "B", "B", "B", "B", "N", "N", "N", "N", "B", "B", "B", "B", "N", "N", "N", "N", "B", "B", "B", "B", "N", "N", "N", "N", "B", "B", "B", "B", "B", "B", "B", "B", "N", "N", "N", "N", "N", "B", "N", "B", "N", "N", "B", "B", "B", "B", "B", "N", "B", "N", "N", "N", "B", "B", "B", "N", "B", "N", "N", "N", "B", "B", "B", "N", "N", "N", "B", "N", "Al", "Al", "Ti", "Ti", "Al", "Al", "Al", "Al", "Al", "Al", "Ti", "Ti", "Al", "Al", "Al", "Al", "Al", "Al", "Ti", "Ti", "Al", "Al"], "cartesian_positions_angstrom": [[-2.072, -5.68, -12.186], [-5.723, -2.009, -12.104], [-4.513, -6.626, -11.505], [-3.224, -2.982, -11.314], [-6.133, -4.281, -10.248], [-4.053, -0.422, -10.2], [-1.462, -1.393, -9.732], [-3.601, -5.067, -9.696], [-6.403, -6.364, -8.371], [-1.259, -2.774, -8.35], [-3.813, -2.672, -8.283], [-5.116, -7.158, -8.272], [-2.566, -3.539, -8.263], [-5.036, -3.543, -8.26], [-2.591, -7.185, -8.24], [-3.837, -6.312, -8.228], [-6.388, -5.418, -7.067], [-3.825, -1.796, -7.041], [-2.542, -0.911, -7.036], [-5.105, -4.527, -7.03], [-2.55, -4.527, -7.031], [-1.27, -1.802, -7.021], [-5.12, -0.918, -7.021], [-3.832, -5.416, -6.992], [-6.388, -6.331, -5.773], [-5.108, -3.614, -5.745], [-1.277, -2.708, -5.757], [-5.102, -7.228, -5.745], [-2.559, -7.231, -5.741], [-2.554, -3.611, -5.743], [-3.831, -2.709, -5.749], [-3.831, -6.321, -5.73], [-6.388, -5.423, -4.477], [-3.831, -1.807, -4.471], [-5.113, -4.52, -4.474], [-1.276, -1.807, -4.466], [-2.552, -0.906, -4.476], [-5.111, -0.906, -4.472], [-2.556, -4.521, -4.476], [-3.834, -5.422, -4.464], [-6.387, -6.323, -3.194], [-3.832, -6.323, -3.194], [-3.832, -2.71, -3.194], [-1.278, -2.71, -3.194], [-5.11, -3.613, -3.194], [-2.555, -3.613, -3.194], [-2.555, 0.0, -3.194], [0.0, 0.0, -3.194], [-5.11, -4.517, -1.916], [-2.555, -4.517, -1.916], [-2.555, -0.903, -1.916], [-5.11, -0.903, -1.916], [-3.832, -1.807, -1.916], [-1.278, -1.807, -1.916], [-3.832, -5.42, -1.916], [-6.387, -5.42, -1.916], [-3.832, -2.71, -0.639], [-1.278, -2.71, -0.639], [-3.832, -6.323, -0.639], [-6.387, -6.323, -0.639], [-2.555, 0.0, -0.639], [0.0, 0.0, -0.639], [-2.555, -3.613, -0.639], [-5.11, -3.613, -0.639], [-2.555, -0.903, 0.639], [-5.11, -0.903, 0.639], [-2.555, -4.517, 0.639], [-5.11, -4.517, 0.639], [-3.832, -5.42, 0.639], [-6.387, -5.42, 0.639], [-1.278, -1.807, 0.639], [-3.832, -1.807, 0.639], [-3.832, -6.323, 1.916], [-6.387, -6.323, 1.916], [-1.278, -2.71, 1.916], [-3.832, -2.71, 1.916], [-2.555, -3.613, 1.916], [-5.11, -3.613, 1.916], [0.0, 0.0, 1.916], [-2.555, 0.0, 1.916], [-2.555, -4.517, 3.194], [-5.11, -4.517, 3.194], [-5.11, -0.903, 3.194], [-2.555, -0.903, 3.194], [-1.278, -1.807, 3.194], [-3.832, -1.807, 3.194], [-6.387, -5.42, 3.194], [-3.832, -5.42, 3.194], [-5.11, -7.225, 4.462], [-2.557, -7.229, 4.454], [-2.555, -3.612, 4.46], [-5.111, -3.614, 4.46], [-1.277, -2.72, 4.466], [-3.832, -6.33, 4.476], [-3.836, -2.722, 4.47], [-6.393, -6.335, 4.47], [-2.556, -0.912, 5.738], [-1.282, -1.816, 5.727], [-5.112, -4.526, 5.74], [-3.832, -5.417, 5.733], [-5.115, -0.912, 5.734], [-2.555, -4.521, 5.738], [-6.39, -5.422, 5.73], [-3.832, -1.814, 5.734], [-2.558, -7.221, 6.967], [-5.108, -3.617, 6.992], [-5.109, -7.231, 6.994], [-1.273, -2.719, 7.01], [-2.552, -3.621, 7.003], [-3.834, -6.328, 7.015], [-3.832, -2.722, 7.025], [-6.39, -6.331, 7.021], [-1.294, -1.826, 8.269], [-6.384, -5.422, 8.289], [-3.832, -5.418, 8.281], [-2.554, -0.93, 8.296], [-3.823, -1.822, 8.308], [-5.112, -0.945, 8.302], [-2.555, -4.548, 8.306], [-5.113, -4.556, 8.332], [-2.537, -7.116, 9.314], [-5.114, -3.502, 9.437], [-5.086, -7.214, 9.505], [-1.293, -2.745, 9.509], [-3.791, -6.374, 9.55], [-3.852, -2.752, 9.552], [-2.588, -3.586, 9.561], [-6.401, -6.386, 9.59], [-2.57, -5.426, 11.076], [-1.457, -1.84, 11.168], [-5.033, -6.53, 11.652], [-3.805, -3.081, 11.711], [-5.018, -0.369, 12.624], [-6.242, -3.976, 12.68], [-2.541, -1.4, 13.535], [-3.705, -5.092, 13.539], [-6.215, -6.098, 14.369], [-4.945, -2.483, 14.381], [-3.603, -7.16, 15.235], [-2.326, -3.528, 15.223], [-4.826, -4.579, 16.116], [-3.552, -0.946, 16.117], [-2.22, -5.619, 16.987], [-0.946, -2.041, 16.972], [-4.736, -6.683, 17.865], [-3.457, -3.075, 17.832], [-4.683, -0.531, 18.687], [-5.931, -4.106, 18.761], [-3.379, -5.102, 19.59], [-2.063, -1.561, 19.566]]}, "structure_relaxed_in_r2scan": {"lattice_angstrom": [[-5.11, 0.0, 0.0], [-2.555, -7.227, 0.0], [1.349, -0.517, 32.666]], "species": ["Al", "Al", "Al", "Al", "Ti", "Ti", "Al", "Al", "N", "N", "N", "B", "B", "B", "B", "N", "B", "B", "N", "N", "N", "B", "N", "B", "N", "B", "N", "B", "B", "B", "N", "N", "B", "B", "N", "B", "N", "N", "N", "B", "N", "N", "N", "N", "B", "B", "B", "B", "N", "N", "N", "N", "B", "B", "B", "B", "N", "N", "N", "N", "B", "B", "B", "B", "N", "N", "N", "N", "B", "B", "B", "B", "N", "N", "N", "N", "B", "B", "B", "B", "N", "N", "N", "N", "B", "B", "B", "B", "B", "B", "B", "B", "N", "N", "N", "N", "N", "B", "N", "B", "N", "N", "B", "B", "B", "B", "B", "N", "B", "N", "N", "N", "B", "B", "B", "N", "B", "N", "N", "N", "B", "B", "B", "N", "N", "N", "B", "N", "Al", "Al", "Ti", "Ti", "Al", "Al", "Al", "Al", "Al", "Al", "Ti", "Ti", "Al", "Al", "Al", "Al", "Al", "Al", "Ti", "Ti", "Al", "Al"], "cartesian_positions_angstrom": [[-2.091, -5.74, -12.189], [-5.711, -2.063, -12.132], [-4.558, -6.68, -11.563], [-3.174, -2.958, -11.365], [-6.162, -4.312, -10.195], [-4.052, -0.459, -10.159], [-1.496, -1.419, -9.722], [-3.637, -5.101, -9.723], [-6.409, -6.368, -8.378], [-1.267, -2.789, -8.367], [-3.812, -2.666, -8.285], [-5.118, -7.154, -8.276], [-2.58, -3.542, -8.272], [-5.028, -3.546, -8.284], [-2.614, -7.171, -8.239], [-3.847, -6.297, -8.239], [-6.393, -5.408, -7.067], [-3.825, -1.793, -7.045], [-2.544, -0.905, -7.026], [-5.112, -4.514, -7.027], [-2.554, -4.516, -7.026], [-1.273, -1.804, -7.019], [-5.124, -0.912, -7.018], [-3.842, -5.404, -7.0], [-6.39, -6.321, -5.766], [-5.105, -3.603, -5.753], [-1.276, -2.707, -5.755], [-5.11, -7.217, -5.75], [-2.559, -7.218, -5.744], [-2.556, -3.603, -5.749], [-3.83, -2.702, -5.738], [-3.836, -6.313, -5.727], [-6.387, -5.416, -4.478], [-3.832, -1.804, -4.47], [-5.113, -4.51, -4.475], [-1.278, -1.802, -4.47], [-2.555, -0.897, -4.473], [-5.11, -0.898, -4.471], [-2.552, -4.511, -4.473], [-3.833, -5.414, -4.463], [-6.387, -6.323, -3.194], [-3.832, -6.323, -3.194], [-3.832, -2.71, -3.194], [-1.278, -2.71, -3.194], [-5.11, -3.613, -3.194], [-2.555, -3.613, -3.194], [-2.555, 0.0, -3.194], [0.0, 0.0, -3.194], [-5.11, -4.517, -1.916], [-2.555, -4.517, -1.916], [-2.555, -0.903, -1.916], [-5.11, -0.903, -1.916], [-3.832, -1.807, -1.916], [-1.278, -1.807, -1.916], [-3.832, -5.42, -1.916], [-6.387, -5.42, -1.916], [-3.832, -2.71, -0.639], [-1.278, -2.71, -0.639], [-3.832, -6.323, -0.639], [-6.387, -6.323, -0.639], [-2.555, 0.0, -0.639], [0.0, 0.0, -0.639], [-2.555, -3.613, -0.639], [-5.11, -3.613, -0.639], [-2.555, -0.903, 0.639], [-5.11, -0.903, 0.639], [-2.555, -4.517, 0.639], [-5.11, -4.517, 0.639], [-3.832, -5.42, 0.639], [-6.387, -5.42, 0.639], [-1.278, -1.807, 0.639], [-3.832, -1.807, 0.639], [-3.832, -6.323, 1.916], [-6.387, -6.323, 1.916], [-1.278, -2.71, 1.916], [-3.832, -2.71, 1.916], [-2.555, -3.613, 1.916], [-5.11, -3.613, 1.916], [0.0, 0.0, 1.916], [-2.555, 0.0, 1.916], [-2.555, -4.517, 3.194], [-5.11, -4.517, 3.194], [-5.11, -0.903, 3.194], [-2.555, -0.903, 3.194], [-1.278, -1.807, 3.194], [-3.832, -1.807, 3.194], [-6.387, -5.42, 3.194], [-3.832, -5.42, 3.194], [-5.106, -7.225, 4.468], [-2.557, -7.231, 4.471], [-2.556, -3.619, 4.471], [-5.11, -3.62, 4.471], [-1.277, -2.715, 4.466], [-3.829, -6.317, 4.477], [-3.834, -2.713, 4.475], [-6.389, -6.326, 4.473], [-2.554, -0.905, 5.748], [-1.277, -1.816, 5.743], [-5.108, -4.518, 5.754], [-3.834, -5.421, 5.759], [-5.111, -0.905, 5.755], [-2.555, -4.522, 5.748], [-6.385, -5.419, 5.75], [-3.832, -1.811, 5.756], [-2.552, -7.211, 7.002], [-5.106, -3.614, 7.027], [-5.11, -7.222, 7.024], [-1.274, -2.717, 7.016], [-2.559, -3.615, 7.024], [-3.831, -6.326, 7.032], [-3.834, -2.71, 7.036], [-6.386, -6.322, 7.028], [-1.286, -1.814, 8.284], [-6.385, -5.407, 8.32], [-3.831, -5.403, 8.313], [-2.545, -0.911, 8.304], [-3.824, -1.797, 8.336], [-5.109, -0.915, 8.299], [-2.559, -4.527, 8.3], [-5.11, -4.536, 8.34], [-2.539, -7.118, 9.366], [-5.114, -3.507, 9.509], [-5.07, -7.223, 9.555], [-1.292, -2.719, 9.509], [-3.787, -6.335, 9.565], [-3.855, -2.718, 9.549], [-2.591, -3.559, 9.573], [-6.394, -6.361, 9.607], [-2.575, -5.339, 11.006], [-1.47, -1.713, 11.111], [-5.055, -6.436, 11.64], [-3.824, -2.981, 11.684], [-5.037, -0.301, 12.639], [-6.26, -3.877, 12.651], [-2.55, -1.341, 13.509], [-3.719, -4.997, 13.505], [-6.226, -6.022, 14.374], [-4.944, -2.437, 14.377], [-3.608, -7.093, 15.218], [-2.338, -3.481, 15.233], [-4.828, -4.519, 16.104], [-3.55, -0.886, 16.11], [-2.223, -5.564, 16.987], [-0.932, -1.977, 16.962], [-4.722, -6.617, 17.849], [-3.448, -3.024, 17.826], [-4.672, -0.464, 18.692], [-5.91, -4.063, 18.76], [-3.316, -5.052, 19.582], [-2.038, -1.499, 19.524]]}}], "notes_on_the_results": {"notes": ["the search could add or remove atoms at the chemical potentials given, as if from a reservoir, and the interface energy includes what that gained; had the two crystals been their only source, with pure elements left over, the same cells would give 3.29 J/m², or less if those elements reacted in turn"]}, "run_times": ["structure search with the learned potential PET-MAD, 4 runs (150 to 248 atoms): 862 to 1,334 s each on 16 vCPUs (AMD EPYC, Intel Xeon).", "r²SCAN relaxation in our DFT code, 2 runs (150 to 240 atoms): 202 to 916 s each on 16 vCPUs (Intel Xeon).", "r²SCAN single point in our DFT code (240 atoms): 1,343 s on 16 vCPUs (Intel Xeon).", "r²SCAN single point in our DFT code (150 atoms): 101 s on 16 vCPUs (Intel Xeon)."]}